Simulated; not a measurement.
{"formula": "Eu2W3O12", "space_group": "C2/c", "property": "band gap", "method": {"name": "HSE06, without phonons or spin–orbit coupling", "program": "dft", "known_error": "We have no test on trivalent europium, whose empty 4f level may set the gap, and in our tests on three chalcogenides of divalent europium, whose gaps start from 4f levels, HSE06 was 1 to 1.5 eV narrower than the measured gap."}, "notes": ["The least direct gap is taken within one spin.", "HSE06's band edges were sought on its k-mesh, at points where the ground state's bands lie at or near their edges, and where its own levels pointed to a narrower gap. So a place that symmetry doesn't fix is usually taken from those bands, and is only rough.", "Spin–orbit coupling, which is left out, splits a partly filled f shell, and may change this gap markedly.", "Coordinates of k are in the reciprocal axes of the conventional cell.", "The remaining notes are on the crystal's structure and ground state.", "r²SCAN puts Eu's filled 4f levels too high, which narrows the gap of a compound of divalent Eu or closes it, and its volume can be 5% too small. It also binds trivalent Eu too weakly, by about 0.6 eV for each Eu atom beyond its usual error, in our test against measurement.", "r²SCAN can choose the wrong magnetic order, or give one to a crystal that really has none."], "caution": "The crystal's structure or ground state is in some doubt; see the notes after the results.", "values": {"band_gap_eV": 3.29, "gap_type": "indirect, but nearly direct", "valence_top_at": "zone-boundary point k = (0, 1, 0)", "conduction_bottom_at": "zone-boundary point k = (0.5, 0.5, −0.5)", "least_direct_gap_eV": 3.31, "least_direct_gap_at": "near k = (0.67, 0, 0)", "band_gap_with_spin_orbit_eV": null}, "structure": {"cell": {"a": 7.68, "b": 11.411, "c": 11.499, "beta": 109.36}, "sites": [["Eu", "8f", 0.1642, 0.1234, 0.0926], ["W", "4e", 0, 0.8679, 0.25], ["W", "8f", 0.1458, 0.3926, 0.5542], ["O", "8f", 0.0552, 0.2833, 0.444], ["O", "8f", 0.0568, 0.4642, 0.9204], ["O", "8f", 0.1256, 0.2106, 0.8896], ["O", "8f", 0.1375, 0.0453, 0.456], ["O", "8f", 0.1675, 0.0424, 0.7209], ["O", "8f", 0.2262, 0.3183, 0.6986]], "relaxed_in": "r²SCAN", "starting_structure": "a measured one from the Crystallography Open Database"}, "ground_state": {"method": "r²SCAN", "program": "dft", "energy_above_hull_meV_per_atom": 0, "band_gap_eV": 0.63, "band_gap_with_spin_orbit_eV": 0.64, "magnetic_order": "ferromagnetic", "kind_of_order_is_decided_in_this_method": false}, "notes_on_the_results": {"notes": ["Both edges belong to the majority spin.", "HSE06 with spin–orbit coupling isn't set up here for magnets. The change that the coupling makes in r²SCAN would leave a gap of 3.30 eV, but what it does to this partly filled shell there needn't hold in HSE06.", "The remaining notes are on the crystal's structure and ground state.", "Its Eu has a moment of about 6 μB, which marks it as trivalent, or nearly so. The real trivalent ion has no moment in its ground state, since its orbital moment, which is left out here, cancels its spin. r²SCAN also puts its one empty majority-spin 4f level at or just above the Fermi level, which closes any real gap or makes it far too narrow.", "The magnetic order is undecided, since the lowest states are too close to rank with confidence."]}, "run_times": {"this_property": ["HSE06 single point with band energies (34 atoms, 18 k-points, bands at 7 k-points, spin-polarised): 2.1 min on 16 vCPUs (AMD EPYC)."]}}